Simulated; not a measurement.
{"formula": "Ba6N3I2Cl", "space_group": "P-3m1", "property": "refractive index and optical absorption", "method": {"name": "r²SCAN+rVV10 by independent particles, moved to HSE06's gap, without excitons, local fields, phonons or spin–orbit coupling", "program": "dft", "known_error": "In our tests on 54 crystals with direct gaps over 1.2 eV, it missed the refractive index measured below the gap by 3% on average, while Abbe numbers were about a quarter too high, and absorption near the edge was often only half the measured."}, "notes": ["If p, d or f levels of I form a band edge, spin–orbit coupling mixes them, which can brighten a weak or forbidden transition, though not one that parity forbids, and can shrink the spread between polarisations.", "The onsets share the error of HSE06's gap. In our tests on 150 semiconductors to which it gave 1 to 4 eV, HSE06 missed the measured gap by 0.3 eV on average, and was up to about 1 eV too narrow in ionic ones.", "The remaining notes are on the crystal's structure and ground state.", "The gap in r²SCAN+rVV10 is typically 20 to 30% too narrow, by our tests."], "caution": "Some of these results are doubtful; see the notes after them.", "structure": {"cell": {"a": 4.145, "c": 24.129}, "sites": [["Ba", "2c", 0, 0, 0.2849], ["Ba", "2d", "1/3", "2/3", 0.0601], ["Ba", "2d", "1/3", "2/3", 0.5948], ["N", "1a", 0, 0, 0], ["N", "2d", "1/3", "2/3", 0.3452], ["I", "2d", "1/3", "2/3", 0.8275], ["Cl", "1b", 0, 0, 0.5]], "relaxed_in": "r²SCAN+rVV10", "starting_structure": "a calculated one, made by putting other elements into a structure from the Materials Project or the Crystallography Open Database and relaxing it with the learned potential PET-OMat"}, "values": {"refractive_index_at_long_wavelengths": 2.26, "electronic_permittivity": 5.1, "refractive_index_at_589_nm": 2.45, "refractive_index_at_589_nm_by_polarisation": {"across c": 2.45, "along c": 2.47}, "birefringence_at_long_wavelengths": 0.008, "birefringence_at_589_nm": 0.022, "abbe_number": null, "onset_of_direct_absorption_at_1_per_μm_eV": 2.42, "onset_above_band_gap_eV": 0.51, "onset_of_direct_absorption_at_10_per_μm_eV": 2.96, "direct_absorption_at_589_nm_per_μm": 0.21, "efficiency_of_an_ideal_solar_cell_0.5_μm_thick_by_direct_absorption_percent": 13.2}, "ground_state": {"method": "r²SCAN+rVV10", "program": "dft", "energy_above_hull_meV_per_atom": 2, "magnetic_order": "none"}, "notes_on_the_results": {"notes": ["Every transition is moved up by 0.68 eV, which makes the least direct gap 1.91 eV, as in HSE06. That is also its band gap.", "The transition across r²SCAN+rVV10's least direct gap, at M, is weak: its Kane energy 2|p|²/m is 0.01 eV, as a mean over polarisations (0.01 across c and 0.02 along c). The first transition at that point whose mean Kane energy is 1 eV or more lies 2.96 eV higher.", "Direct absorption that is under 1 per μm, but can still matter in a thick piece, begins at the least direct gap of 1.91 eV.", "Some polarisation reaches 1 per μm at 2.31 eV, and at 2.62 eV all of them do, a spread of 0.30 eV. By axis, it is first reached at 2.31 eV across c and 2.62 eV along c.", "Up to 9 eV, the mean ε₂, smoothed by 0.1 eV, has peaks of 3.4 at 3.5 eV, 5.8 at 4.7 eV and 5.8 at 7.5 eV.", "Light of 589 nm lies above the direct gap, so the index there is the real part of a complex one, which we haven't tested and which can change fast with the wavelength. The mean index rises by 0.2111 from 656 to 486 nm, for an Abbe number of 6.9, which doesn't count, since the crystal absorbs at or near those wavelengths.", "Sunlight (AM1.5G) offers 16.8 mA/cm² above the band gap of 1.91 eV, of which a film 500 nm thick on a mirror, with no reflection at its front, absorbs 9.0. With only the radiative loss of a perfect absorber with that gap, a film's efficiency would be 13.2%."]}, "run_times": {"this_property": ["HSE06 single point with band energies (12 atoms, 98 k-points, bands at 4 k-points): 87 s on 16 vCPUs (Intel Xeon).", "r²SCAN+rVV10 single point with independent-particle optics (12 atoms, 98 k-points, 152 bands, k·p interpolation between the k-points): 92 s on 4 vCPUs (Intel Xeon).", "r²SCAN+rVV10 single point with independent-particle optics (12 atoms, 98 k-points, 1 k-point for the optics, 50 empty bands): 52 s on 4 vCPUs (Intel Xeon).", "Together these used 33 vCPU-minutes."]}}